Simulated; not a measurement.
{"formula": "ZrCo5Ga7", "space_group": "Imm2", "property": "magnetic moments under pressure", "method": {"name": "r²SCAN, from cells of slightly less and more volume with the shape and atoms relaxed, at 0 K", "program": "dft", "known_error": "In our tests of r²SCAN on three strongly magnetic metals, the net moment's fall with pressure was within 12% of the measured one in two of them, but three times too small in YFe₂, and in 29 crystals whose d ln m/d ln V was 1 or more, another meta-GGA found no magnetic order in half, and typically differed by a factor of two in the rest."}, "notes": ["The remaining notes are on the crystal's structure and ground state.", "r²SCAN puts the magnetic metals Cr, Fe and Co too low in energy beside many of their compounds, so one that has been made can seem unstable, most of all where that element is among its competing phases.", "r²SCAN can give a metal moments that are too large, or that the real one lacks, and can choose the wrong order."], "values": {"log_moment_slope_with_log_volume": 1.54, "hydrostatic_bulk_modulus_GPa": 141}, "structure": {"cell": {"a": 4.918, "b": 8.563, "c": 8.37}, "sites": [["Zr", "2a", 0, 0, 0], ["Co", "2b", 0, 0.5, 0.2728], ["Co", "8e", 0.2443, 0.2568, 0.7515], ["Ga", "2a", 0, 0, 0.3509], ["Ga", "2a", 0, 0, 0.6654], ["Ga", "2b", 0, 0.5, 0.7306], ["Ga", "4d", 0, 0.3062, 0.4917], ["Ga", "4d", 0, 0.3423, 0.0156]], "relaxed_in": "r²SCAN", "starting_structure": "a calculated one from the Alexandria database"}, "ground_state": {"method": "r²SCAN", "program": "dft", "energy_above_hull_meV_per_atom": 45, "magnetic_order": "ferromagnetic"}, "notes_on_the_results": {"notes": ["With 2% less and more volume (steps of 0.02 in ln V), and the shape and atoms relaxed, in the same magnetic order, the pressure changes by +2.96 and −2.69 GPa, which is a bulk modulus of 141 GPa. Each 1% of volume changes a by 0.33%, b by 0.36% and c by 0.31%.", "The integral of the spin density's size, which is 0.63 μB per atom, changes by −3.18% when squeezed and by +3.00% when stretched, so d ln m/d ln V is 1.54. The net moment changes by −0.204 and +0.189 μB per formula unit."]}, "run_times": {"this_property": ["r²SCAN relaxation in a fixed cell, 6 runs (13 atoms, 500 k-points, spin-polarised): from 61 s (2 steps) to 2.8 min (4 steps) on 16 vCPUs (Intel Xeon), summing to 12 min."]}}